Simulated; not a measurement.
{"formula": "BaSrAg2Te2F2", "space_group": "P4mm", "property": "effective masses", "method": {"name": "r²SCAN without spin–orbit coupling or phonons, as the bare bands' conductivity masses, averaged over each edge's carriers at 300 K", "program": "The DFT code and BoltzTraP2 26.3.1", "known_error": "In our tests against HSE06 with spin–orbit coupling, r²SCAN's mean masses were 8% off for the electrons of 12 semiconductors and 13% off for the holes of nine, which were mostly too light."}, "notes": ["A carrier's mass is the harmonic mean over directions.", "The distance to the next band is the least at one k-point, among the states within 0.1 eV of the edge.", "Spin–orbit coupling on its heavy atoms can change the masses markedly.", "Spin–orbit coupling splits a degenerate valence top, and can make the holes' density-of-states mass lighter.", "The remaining notes are on the crystal's structure and ground state.", "r²SCAN puts Cu's and Ag's filled d levels too high, so such a compound's gap is typically 0.6 to 1.1 eV too narrow, and can close.", "With spin–orbit coupling a gap in r²SCAN is usually too narrow, so it needn't be nearer the real one than the gap without."], "values": {"electron_mass_mₑ": 0.29, "electron_masses_by_direction_mₑ": {"in the ab plane": 0.27, "along c": 0.37}, "electron_density_of_states_mass_mₑ": 0.28, "effective_density_of_conduction_states_at_300_K_per_cm3": 3.8e+18, "conduction_bottom_at": "Γ", "distance_to_the_next_conduction_band_eV": 0.58, "hole_mass_mₑ": 0.7, "hole_masses_by_direction_mₑ": {"in the ab plane": 0.47, "along c": 46}, "hole_density_of_states_mass_mₑ": 2.8, "effective_density_of_valence_states_at_300_K_per_cm3": 1.2e+20, "valence_top_at": "Γ", "distance_to_the_next_valence_band_eV": 0.0}, "structure": {"cell": {"a": 4.439, "c": 9.715}, "sites": [["Ag", "2c", 0.5, 0, 0], ["Ba", "1a", 0, 0, 0.3634], ["Sr", "1b", 0.5, 0.5, 0.6436], ["Te", "1a", 0, 0, 0.8091], ["Te", "1b", 0.5, 0.5, 0.1925], ["F", "2c", 0.5, 0, 0.5159]], "relaxed_in": "r²SCAN", "starting_structure": "a calculated one from the Open Quantum Materials Database"}, "ground_state": {"method": "r²SCAN", "program": "dft", "energy_above_hull_meV_per_atom": 7, "magnetic_order": "none"}, "notes_on_the_results": {"notes": ["Two bands meet at the valence top, to within 5 meV."]}, "run_times": {"this_property": ["r²SCAN single point with band energies, 3 runs (8 atoms, 75 k-points): from 10 s (bands at 1 k-point) to 33 s (bands at 120 k-points) on 4 vCPUs (AMD EPYC), summing to 62 s.", "r²SCAN single point with band energies, 4 runs (8 atoms, 75 k-points): from 12 s (bands at 246 k-points) to 16 s (bands at 320 k-points) on 16 vCPUs (AMD EPYC), summing to 57 s.", "BoltzTraP2, band interpolation and Boltzmann transport (8 atoms, 3 bands, 629 irreducible k-points): 13 s on 4 vCPUs (Intel Xeon).", "Together these used 20 vCPU-minutes."]}}